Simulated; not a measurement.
{"formula": "C22H24La2O16", "space_group": "P-1", "property": "effective masses", "method": {"name": "r²SCAN+rVV10 without spin–orbit coupling or phonons, as the bare bands' conductivity masses, averaged over each edge's carriers at 300 K", "program": "The DFT code and BoltzTraP2 26.3.1"}, "notes": ["A carrier's mass is the harmonic mean over directions.", "The distance to the next band is the least at one k-point, among the states within 0.1 eV of the edge.", "A density-of-states mass gives the effective density of states at 300 K, and can lie under the conductivity mass where a band isn't parabolic.", "Values are capped at 50 mₑ. A heavier mass is only rough, and the interpolation's noise can make it far too light.", "Coordinates of k are in the reciprocal axes of the conventional cell.", "The remaining notes are on the crystal's structure and ground state.", "The gap in r²SCAN+rVV10 is typically 20 to 30% too narrow, by our tests."], "caution": "Some of these results are doubtful; see the notes after them.", "values": {"electron_mass_mₑ": 11, "electron_masses_by_direction_mₑ": {"along a": 4.1, "at 11° from the normal to the ab plane": 40, "at 3° from the normal to the ac plane": "over 50"}, "electron_mass_within_layers_mₑ": 7.4, "electron_density_of_states_mass_mₑ": 8.3, "effective_density_of_conduction_states_at_300_K_per_cm3": 6e+20, "conduction_bottom_at": "zone-boundary point k = (0.5, 0, 0)", "distance_to_the_next_conduction_band_eV": 0.16, "hole_mass_mₑ": 9.0, "hole_masses_by_direction_mₑ": {"along a": 3.2, "at 19° from the normal to the ab plane": "over 50", "at 5° from the normal to the ac plane": "over 50"}, "hole_mass_within_layers_mₑ": 6.1, "hole_density_of_states_mass_mₑ": 8.5, "effective_density_of_valence_states_at_300_K_per_cm3": 6.2e+20, "valence_top_at": "zone-boundary point k = (0, 0.5, −0.5)", "distance_to_the_next_valence_band_eV": 0.11}, "structure": {"cell": {"a": 7.028, "b": 9.909, "c": 10.707, "alpha": 97.8, "beta": 109.84, "gamma": 104.6}, "sites": [["La", "2i", 0.253, 0.4086, 0.0725], ["H", "2i", 0.0454, 0.6688, 0.6978], ["H", "2i", 0.0317, 0.8651, 0.292], ["H", "2i", 0.1045, 0.396, 0.567], ["H", "2i", 0.1402, 0.5835, 0.4352], ["H", "2i", 0.1103, 0.8649, 1.0075], ["H", "2i", 0.2424, 0.1161, 0.9166], ["H", "2i", 0.2215, 0.7738, 0.1053], ["H", "2i", 0.1868, 0.8315, 0.5273], ["H", "2i", 0.2928, 0.655, 0.6958], ["H", "2i", 0.3614, 0.3176, 0.4445], ["H", "2i", 0.4301, 0.2353, 0.9018], ["H", "2i", 0.4166, 0.0411, 0.7209], ["C", "2i", 0.0157, 0.4726, 0.565], ["C", "2i", 0.1025, 0.1237, 0.216], ["C", "2i", 0.1383, 0.5959, 0.6953], ["C", "2i", 0.1354, 0.9564, 0.3774], ["C", "2i", 0.1765, 0.5377, 0.8212], ["C", "2i", 0.1865, 0.0935, 0.3537], ["C", "2i", 0.2224, 0.9381, 0.5091], ["C", "2i", 0.3202, 0.2111, 0.4624], ["C", "2i", 0.3524, 0.056, 0.6182], ["C", "2i", 0.3993, 0.1936, 0.595], ["C", "2i", 0.4706, 0.6756, 0.2927], ["O", "2i", 0.0769, 0.9513, 0.8731], ["O", "2i", 0.0374, 0.5146, 0.8733], ["O", "2i", 0.0899, 0.7969, 0.065], ["O", "2i", 0.2218, 0.2336, 0.1996], ["O", "2i", 0.3452, 0.2144, 0.9571], ["O", "2i", 0.3456, 0.5058, 0.873], ["O", "2i", 0.4013, 0.6876, 0.1682], ["O", "2i", 0.4324, 0.5544, 0.3188]], "relaxed_in": "r²SCAN+rVV10", "starting_structure": "a measured one from the Crystallography Open Database"}, "ground_state": {"method": "r²SCAN+rVV10", "program": "dft", "energy_above_hull_meV_per_atom": 113, "magnetic_order": "none"}, "notes_on_the_results": {"notes": ["Electrons, whose edge lies at the zone-boundary point k = (0.5, 0, 0): 4.08 mₑ along a, 39.5 at 11° from the normal to the ab plane and 130 at 3° from the normal to the ac plane, with a harmonic mean of 10.8. Within the layers the mass runs from 4.08 mₑ along a to 39.5 at 14° from the normal to the ab plane, with a harmonic mean of 7.40. Their density-of-states mass, with all bands and valleys, is 8.34 mₑ. At the edge's own wavevector, the next band lies 0.26 eV higher. Among the states within 0.1 eV of the edge, that vertical distance falls to about 0.16 eV.", "Holes, whose edge lies at the zone-boundary point k = (0, 0.5, −0.5): 3.23 mₑ along a, 51 at 19° from the normal to the ab plane and 340 at 5° from the normal to the ac plane, with a harmonic mean of 9.05. Within the layers the mass runs from 3.23 mₑ along a to 52 at 14° from the normal to the ab plane, with a harmonic mean of 6.09, or 6.08 with the heavier counted as 50. Their density-of-states mass, with all bands and valleys, is 8.51 mₑ. At the edge's own wavevector, the next band lies 0.28 eV lower. Among the states within 0.1 eV of the edge, that vertical distance falls to about 0.11 eV.", "The remaining notes are on the crystal's structure and ground state.", "The crystal's relaxation moved far from the starting structure."], "on_the_method": {"known_error": "We have no test on bands as narrow as its electrons' and holes', whose masses depend strongly on the functional, and whose real carriers often hop as small polarons."}}, "run_times": {"this_property": ["r²SCAN+rVV10 single point with band energies, 5 runs (64 atoms, 18 k-points): from 12 s (bands at 1 k-point) to 2.1 min (bands at 298 k-points) on 16 vCPUs (AMD EPYC), summing to 6.2 min.", "BoltzTraP2, band interpolation and Boltzmann transport (64 atoms, 7 bands, 308 irreducible k-points): 3 s on 4 vCPUs (Intel Xeon).", "Together these used 99 vCPU-minutes."]}}